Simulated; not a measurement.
{"formula": "Ta2SiH", "space_group": "I4/mcm", "property": "relaxed structure and formation energy", "method": {"name": "r²SCAN", "program": "dft", "known_error": "On compounds other than oxides and halides in our tests, it missed measured formation enthalpies by 0.06 eV per atom and volumes by 1.6% on average. Its competing phases and elements may have used any of our builds. Put on one zero, their energies agreed within 0.13 meV per atom in nine of ten, but about one magnetic run in fifty ended in another state."}, "notes": ["A learned potential took the relaxation's first steps, and DFT finished it. No distortion of lower symmetry was looked for, except any that an order of spins or orbitals brings, so the crystal may be unstable against one.", "The values with spin–orbit coupling rest on a further run, with no atom moved. All the others leave it out.", "The hull is built from a list of measured and predicted phases of these elements, in the same method. Most of those were relaxed by a learned potential and then loosely by DFT, which in a few left the potential's cell as it was.", "In our tests the cohesive energies of 22 transition metals missed by 0.4 eV per atom on average, and a compound carries its elements' errors in proportion.", "The states at the Fermi level are averaged over about 0.1 eV.", "The formation energy leaves out zero-point energy, which matters with so much hydrogen.", "The formation energy is relative to bcc Ta, diamond Si and H₂ molecules.", "Our list of phases has no other structure of this formula, so none was compared."], "values": {"formation_energy_eV_per_atom": -0.5, "energy_above_hull_meV_per_atom": 0, "cohesive_energy_eV_per_atom": 6.23, "band_gap_eV": 0.0, "states_at_fermi_level_per_eV_per_atom": 0.4, "unenhanced_sommerfeld_coefficient_mJ_per_K2_per_mol_of_atoms": 0.95, "density_g_per_cm3": 13.07, "volume_Å3_per_atom": 12.42, "magnetic_order": "none", "formation_energy_with_spin_orbit_eV_per_atom": -0.508, "band_gap_with_spin_orbit_eV": 0.0, "states_at_fermi_level_with_spin_orbit_per_eV_per_atom": 0.36, "dimensions_of_bonding": 3, "is_polar": false, "nearest_neighbours_Å": {"Ta–H": 1.96, "Si–Si": 2.6}, "neighbours": {"Ta": "2 H at 1.96 Å (83° apart), 4 Si at 2.64 Å and 11 Ta at 2.93 to 3.32 Å", "Si": "2 Si at 2.60 Å and 8 Ta at 2.64 Å", "H": "4 Ta at 1.96 Å [HTa₄ tetrahedron, angles 97 to 116°]"}, "lowest_mixture_of_other_formulas": [{"formula": "Ta5Si3", "space_group": "I4/mcm", "share_of_atoms": 0.667, "formation_energy_eV_per_atom": -0.669, "structure_is_from": "the Materials Project"}, {"formula": "Ta3H8", "space_group": "Pm-3m", "share_of_atoms": 0.306, "formation_energy_eV_per_atom": -0.138, "structure_is_by_analogy": true}, {"formula": "H2", "share_of_atoms": 0.028}], "energy_above_that_mixture_meV_per_atom": -12}, "structure": {"cell": {"a": 6.185, "c": 5.196}, "sites": [["Ta", "8h", 0.1672, 0.6672, 0], ["Si", "4a", 0, 0, 0.25], ["H", "4b", 0, 0.5, 0.25]], "relaxed_in": "r²SCAN", "before_relaxation": {"source": "a guess, made by putting other elements into another crystal's structure, and relaxing or resizing it with learned potentials", "space_group": "I4/mcm", "cell": {"a": 6.212, "c": 5.136}, "sites": [["Ta", "8h", 0.1683, 0.6683, 0], ["Si", "4a", 0, 0, 0.25], ["H", "4b", 0, 0.5, 0.25]]}}, "notes_on_the_results": {"notes": ["The relaxed crystal is itself among the listed phases, one built by analogy with a form of Hf₂SiH.", "No lower state came from starting with parallel spins."]}, "run_times": {"relaxation_and_ground_state": ["The learned potential PET-MAD, first guess at the structure, which DFT may not use (8 atoms): 6 s on 4 vCPUs (AMD EPYC).", "r²SCAN single point, 5 runs (8 atoms): from 4 s (5×5×5 k-mesh, spin-polarised) to 6 s (7×7×7 k-mesh, light settings) on 4 vCPUs, summing to 25 s.", "r²SCAN relaxation (8 atoms, 360 k-points, 6 steps): 6 s on 4 vCPUs (AMD EPYC).", "r²SCAN single point with band energies (8 atoms, 8×8×8 k-mesh, bands at 216 k-points): 14 s on 4 vCPUs (Intel Xeon).", "r²SCAN single point with density of states (8 atoms, 192 k-points, 1,536-point k-mesh for the density of states): 11 s on 4 vCPUs (Intel Xeon).", "r²SCAN+SOC single point with density of states (8 atoms, 192 k-points, 1,536-point k-mesh for the density of states): 11 s on 16 vCPUs (Intel Xeon).", "Together these used 7.1 vCPU-minutes."]}}